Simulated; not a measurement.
{"formula": "Ga2NpCl6", "space_group": "P4_2/mnm", "property": "Mössbauer parameters", "of": {"nucleus": "237Np"}, "method": {"name": "r²SCAN", "program": "dft", "known_error": "In our tests its isomer shifts missed 6 measured ones by 6 mm/s on average, of a range of 92."}, "notes": ["The parameters are for atoms at rest. They are calculated with harder PAW data than usual. Velocities are for the γ ray of 59.54 keV. They are calculated without the U, on the structure and in the magnetic order that r²SCAN+U gave. The coupling is eQVzz, for the ground level's tabulated quadrupole moment Q of +3886 mb (Stone, IAEA, INDC(NDS)-0833, 2021).", "The isomer shift is against NpAl₂, from the density at the nucleus by a straight line that is fitted to the measured shifts of 6 sites. So few sites, of which only one is in a metal, make the known error itself unsure. The one of Np(VI) was missed by 16 mm/s when it was left out of the fit. We haven't compared this nucleus's calculated couplings with measured ones.", "Spin–orbit coupling is left out, which can move the gradients at and beside Np. In our tests it moved some heavy elements' by next to nothing, and Bi's in Bi₂Se₃ by over half.", "The gradients are those of the magnetic state, whose order, uneven filling of the orbitals or slight distortion can give a site a gradient or an asymmetry that the structure's symmetry forbids.", "The remaining notes are on the crystal's structure and ground state.", "The ground state's moments on neptunium are the spins alone, without the orbital moments that spin–orbit coupling brings. The real moments on neptunium, and their order, may be quite different, or they may vanish.", "r²SCAN+U can choose the wrong magnetic order, or give one to a crystal that really has none."], "caution": "The crystal's structure or ground state is in some doubt; see the notes after the results.", "structure": {"cell": {"a": 6.79, "c": 12.692}, "sites": [["Ga", "4e", 0, 0, 0.3315], ["Np", "2a", 0, 0, 0], ["Cl", "4f", 0.2708, 0.2708, 0], ["Cl", "8j", 0.3148, 0.3148, 0.3467]], "relaxed_in": "r²SCAN+U (U = 1 eV on Np)", "starting_structure": "a calculated one from the Alexandria database"}, "values": {"sites": {"Np": {"isomer_shift_mm_per_s": -3, "quadrupole_coupling_mm_per_s": null}}}, "ground_state": {"method": "r²SCAN+U", "program": "dft", "energy_above_hull_meV_per_atom": 210, "magnetic_order": "antiferromagnetic", "kind_of_order_is_decided_in_this_method": false}, "notes_on_the_results": {"notes": ["At Np the calculation gives a quadrupole coupling eQVzz of +23.51 mm/s, from Vzz = +12.0 at right angles to c and η = 0.25, with Vzz in 10²¹ V/m².", "No quadrupole coupling is given as a value, since the f shell may be partly filled, and this calculation can't be relied on for which of its orbitals are filled.", "No hyperfine field is given, since at Np it usually comes mostly from the 5f electrons' orbital moment, which needs spin–orbit coupling.", "The remaining notes are on the crystal's structure and ground state.", "The magnetic order is undecided, since the lowest states are too close to rank with confidence.", "The gap depends on the order: in r²SCAN+U and on the same k-points, another state, with a net moment of 3.0 μB per formula unit, has a gap that is 0.15 eV narrower.", "The electrons with a U may settle in several states, and this is the lowest that a search found in this cell."]}, "run_times": {"this_property": ["r²SCAN single point, 2 runs (36 atoms, spin-polarised): 36 s (8 k-points) and 2.4 min (36 k-points) on 16 vCPUs (Intel Xeon).", "r²SCAN single point with electric field gradients (36 atoms, 36 k-points, spin-polarised, 800 eV cutoff): 6.8 min on 16 vCPUs (Intel Xeon).", "Together these used 2.6 vCPU-hours."]}}